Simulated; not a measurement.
{"formula": "NaMnCrF6", "space_group": "P321", "property": "relaxed structure and formation energy", "method": {"name": "r²SCAN+U (U = 1.7 eV on Mn and 1 eV on Cr)", "program": "dft", "known_error": "On oxides and halides with a U in our tests, it missed measured formation enthalpies by 0.03 eV per atom and volumes by 1% on average. Its competing phases and elements may have used any of our builds. Put on one zero, their energies agreed within 0.13 meV per atom in nine of ten, but about one magnetic run in fifty ended in another state."}, "notes": ["A learned potential took the relaxation's first steps, and DFT finished it. No distortion of lower symmetry was looked for, except any that an order of spins or orbitals brings, so the crystal may be unstable against one.", "The hull is built from a list of measured and predicted phases of these elements, in the same method. Most of those were relaxed by a learned potential and then loosely by DFT, which in a few left the potential's cell as it was.", "The energies of the metals with a U, and of O₂, F₂ and Cl₂, each have a shift that is fitted to measured formation enthalpies.", "In our tests on fluorides of Cr and Co, the method favoured the metal's higher valence by about 0.2 eV per metal atom, which bears on the energy above the hull.", "A label such as Cr1 counts that element's sites, in the structure's order.", "The formation energy is relative to bcc Na, Mn's fitted energy, Cr's fitted energy and F₂'s fitted energy.", "Our list of phases has no other structure of this formula, so none was compared.", "In our tests on five chlorides and bromides, the gap in r²SCAN with a U was up to 1.5 eV too narrow. We have tested no fluoride, whose gap may be several eV too narrow.", "r²SCAN+U can choose the wrong magnetic order, or give one to a crystal that really has none."], "caution": "Some of these results are doubtful; see the notes after them.", "values": {"formation_energy_eV_per_atom": -3.047, "energy_above_hull_meV_per_atom": 0, "band_gap_eV": 3.51, "gap_is_direct": false, "least_direct_gap_eV": 3.77, "density_g_per_cm3": 3.49, "volume_Å3_per_atom": 12.91, "magnetic_order": "ferrimagnetic", "kind_of_order_is_decided_in_this_method": false, "net_moment_μB_per_formula_unit": 6.0, "dimensions_of_bonding": 3, "is_polar": false, "nearest_neighbours_Å": {"Cr–F": 1.91, "Mn–F": 2.1, "Na–F": 2.24}, "neighbours": {"Na": "6 F (2 at 2.24, 2 at 2.28 and 2 at 2.37 Å) [NaF₆ octahedron, angles 69 to 103°]", "Mn": "6 F (2 at 2.10, 2 at 2.14 and 2 at 2.16 Å) [MnF₆ octahedron, angles 73 to 100°]", "Cr1 and Cr2": "6 F at 1.91 to 1.92 Å [CrF₆ octahedron, angles 83 to 93°]", "F1, F2 and F3": "1 Cr at 1.91 to 1.92 Å, 1 Mn at 2.10 to 2.16 Å and 1 Na at 2.24 to 2.37 Å"}, "shortest_distances_of_other_pairs_Å": {"Mn–Cr": 3.16, "Na–Cr": 3.32, "Na–Mn": 3.88}, "lowest_mixture_of_other_formulas": [{"formula": "NaCrF4", "space_group": "P2_1/c", "share_of_atoms": 0.667, "formation_energy_eV_per_atom": -3.074, "structure_is_from": "the Materials Project"}, {"formula": "MnF2", "space_group": "P4_2/mnm", "share_of_atoms": 0.333, "formation_energy_eV_per_atom": -2.953, "structure_is_from": "the Materials Project"}], "energy_above_that_mixture_meV_per_atom": -13}, "measured": ["Measured at an unlisted temperature: a = 8.993 Å and c = 5.003 Å (Courbion et al., Acta Crystallographica B, 1977; COD 1000157). The relaxed volume is 0.5% smaller. In the measured cell, the relaxed fractional coordinates put every atom within 0.03 Å of its measured place.", "Measured: density 3.52 g/cm³ (single crystal).", "Measured on NaMnCrF6 (phase not stated): saturation moment per atom 0.67 μB (4.2 K).", "Measured: volume 12.98 Å³/atom (diffraction)."], "structure": {"cell": {"a": 8.988, "c": 4.983}, "sites": [["Na", "3e", 0.3699, 0, 0], ["Mn", "3f", 0.7014, 0, 0.5], ["Cr", "1a", 0, 0, 0], ["Cr", "2d", "1/3", "2/3", 0.4976], ["F", "6g", 0.097, 0.2011, 0.2214], ["F", "6g", 0.1305, 0.5911, 0.2858], ["F", "6g", 0.2248, 0.4595, 0.708]], "relaxed_in": "r²SCAN+U (U = 1.7 eV on Mn and 1 eV on Cr)", "before_relaxation": {"source": "a measured one from the Crystallography Open Database", "space_group": "P321", "cell": {"a": 8.993, "c": 5.003}, "sites": [["Na", "3e", 0.3722, 0, 0], ["Mn", "3f", 0.7026, 0, 0.5], ["Cr", "1a", 0, 0, 0], ["Cr", "2d", "1/3", "2/3", 0.4971], ["F", "6g", 0.0969, 0.2002, 0.2202], ["F", "6g", 0.1317, 0.5927, 0.2869], ["F", "6g", 0.2256, 0.4603, 0.7039]]}}, "notes_on_the_results": {"notes": ["Through its 6 F, Na shares an edge with 1 Cr, and corners with 6 Mn and 4 Cr. Through its 6 F, Mn shares edges with 2 Cr, and corners with 6 Na and 2 Cr. Through its 6 F, Cr1 shares edges with 3 Na, and corners with 6 Mn. Through its 6 F, Cr2 shares edges with 3 Mn, and corners with 6 Na.", "The relaxed crystal is itself among the listed phases, one from the Materials Project, and the Materials Project or the COD lists a sample in its space group.", "The magnetic order is undecided, since the lowest states are too close to rank with confidence.", "The gap depends on the order: in r²SCAN+U and on the same k-points, another state, with opposed spins and no net moment, has a gap that is 0.10 eV wider.", "Occupations of the d shells' natural orbitals, out of 1 for each spin, with U = 1 eV on Cr and 1.7 eV on Mn: Mn, majority 1.00 × 3, 0.99 × 2 and minority 0.07 × 2, 0.02 × 3; Cr1, majority 0.97 × 3, 0.23 × 2 and minority 0.20 × 2, 0.09 × 3; Cr2, majority 0.98 × 2, 0.97, 0.24 × 2 and minority 0.19 × 2, 0.09 × 2, 0.08.", "The band gap runs from the top of the valence bands at K in the majority spin to the bottom of the conduction bands at L in the other. The least direct gap within one spin lies at a point near k = (0, 0.04, 0.19). Here k is in the reciprocal axes of the conventional cell."]}, "run_times": {"relaxation_and_ground_state": ["The learned potential PET-OMat, first guess at the structure, which DFT may not use (27 atoms): 10 s on 4 vCPUs (AMD EPYC).", "r²SCAN+U single point, 8 runs (27 atoms, spin-polarised): from 27 s (36 k-points) to 49 s (144 k-points) on 4 vCPUs, summing to 4.6 min.", "r²SCAN+U single point, 12 runs (spin-polarised): from 9 s (27 atoms, 72 k-points, light settings) to 55 s (54 atoms, 36 k-points, light settings) on 16 vCPUs (AMD EPYC), summing to 4.5 min.", "r²SCAN+U relaxation (27 atoms, 36 k-points, spin-polarised, 6 steps): 78 s on 4 vCPUs (AMD EPYC).", "r²SCAN+U single point with band energies, 2 runs (27 atoms, 144 k-points, spin-polarised): 2.6 min (bands at 7 k-points) and 4.6 min (bands at 56 k-points) on 4 vCPUs (Intel Xeon).", "r²SCAN+U single point with band energies (27 atoms, 144 k-points, bands at 63 k-points, spin-polarised): 66 s on 16 vCPUs (AMD EPYC).", "Together these used 2.4 vCPU-hours."]}}